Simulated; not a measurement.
{"formula": "Fe2SnCl8", "space_group": "C2/m", "property": "effective masses", "method": {"name": "r²SCAN+U+rVV10 without spin–orbit coupling or phonons, as the bare bands' conductivity masses, averaged over each edge's carriers at 300 K", "program": "The DFT code and BoltzTraP2 26.3.1"}, "notes": ["A carrier's mass is the harmonic mean over directions.", "The distance to the next band is the least at one k-point, among the states within 0.1 eV of the edge.", "The moments are held in their order, which a real crystal may have lost at 300 K. Another order, even of nearly the same energy, can halve or double a heavy mass.", "Values are capped at 50 mₑ. A heavier mass is only rough, and the interpolation's noise can make it far too light.", "These masses can depend strongly on the U, and with the same U two codes differed by a quarter in one of our tests. Real carriers in such a crystal may hop as small polarons, which are left out.", "Coordinates of k are in the reciprocal axes of the conventional cell.", "The remaining notes are on the crystal's structure and ground state.", "A non-collinear magnetic order, of which none was calculated, may be lower.", "In our tests on five chlorides and bromides, the gap in r²SCAN with a U was up to 1.5 eV too narrow.", "r²SCAN+U+rVV10 can choose the wrong magnetic order, or give one to a crystal that really has none."], "caution": "Some of these results are doubtful; see the notes after them.", "structure": {"cell": {"a": 12.748, "b": 7.377, "c": 6.671, "beta": 101.9}, "sites": [["Fe", "4i", 0.1995, 0, 0.666], ["Sn", "2a", 0, 0, 0], ["Cl", "4i", 0.1771, 0, 0.3249], ["Cl", "4i", 0.3708, 0, 0.781], ["Cl", "8j", 0.1115, 0.2301, 0.7736]], "relaxed_in": "r²SCAN+U+rVV10 (U = 2.5 eV on Fe)", "starting_structure": "a calculated one from the Alexandria database"}, "values": {"electron_mass_mₑ": 11, "electron_masses_by_direction_mₑ": {"at 2° from c": 4.1, "along b": 33, "at 2° from the normal to the bc plane": "over 50"}, "electron_density_of_states_mass_mₑ": 11, "effective_density_of_conduction_states_at_300_K_per_cm3": 9e+20, "conduction_bottom_at": "zone-boundary point k = (1, 0, 0)", "distance_to_the_next_conduction_band_of_its_spin_eV": 0.13, "hole_mass_mₑ": 3.3, "hole_masses_by_direction_mₑ": {"at 12° from a": 1.5, "along b": 7.5, "at 12° from the normal to the ab plane": 8.4}, "hole_density_of_states_mass_mₑ": 4.3, "effective_density_of_valence_states_at_300_K_per_cm3": 2.2e+20, "valence_top_at": "zone-boundary point k = (1, 0, 0)", "distance_to_the_next_valence_band_of_its_spin_eV": 0.8}, "ground_state": {"method": "r²SCAN+U+rVV10", "program": "dft", "energy_above_hull_meV_per_atom": 145, "magnetic_order": "antiferromagnetic"}, "notes_on_the_results": {"notes": ["Electrons, whose edge lies at the zone-boundary point k = (1, 0, 0): 4.11 mₑ at 2° from c, 33.1 along b and 110 at 2° from the normal to the bc plane, with a harmonic mean of 10.6. Their density-of-states mass, with all bands and valleys, is 10.8 mₑ. At the edge's own wavevector, the next band of its spin lies 0.25 eV higher. Among the states within 0.1 eV of the edge, that vertical distance falls to about 0.13 eV.", "The remaining notes are on the crystal's structure and ground state.", "The crystal's relaxation moved far from the starting structure."], "on_the_method": {"known_error": "We have no test on magnets or on bands as narrow as its electrons' and holes', whose masses depend strongly on the functional and the U, and whose real carriers often hop as small polarons."}}, "run_times": {"this_property": ["r²SCAN+U+rVV10 single point with band energies, 5 runs (11 atoms, 135 k-points, spin-polarised): from 20 s (bands at 55 k-points) to 67 s (bands at 320 k-points) on 16 vCPUs, summing to 3.2 min.", "BoltzTraP2, band interpolation and Boltzmann transport (11 atoms, 12 bands, 394 irreducible k-points): 7 s on 4 vCPUs (Intel Xeon).", "Together these used 52 vCPU-minutes."]}}